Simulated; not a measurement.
{"formula": "TlNiInF6", "space_group": "P312", "property": "orbital make-up of the electronic states", "method": {"name": "r²SCAN+U (U = 2.4 eV on Ni), with Löwdin's projections of the states", "program": "our DFT code", "known_error": "In our tests on eleven compounds of Cr to Ni, VASP's U, which acts on other orbitals than our DFT code's, gave the d states 1 to 9 points more of the valence edge, in one made the lowest empty state another band's, and moved the d states' centre up by up to 0.4 eV and the anion's p down by up to 0.6 in the five where those were compared, while another choice of orbitals often changes a share by 10 to 60% of itself."}, "notes": ["Our DFT code projects the states on free atoms' orbitals, made orthogonal by Löwdin's method, and our own script averages over energy, so counts and shares are approximate.", "A shell's centre is the mean energy of the middle 80% of its filled states, over all its element's atoms, and its marks are the means around their 10% and 90% points. Its count includes its share of the bonds, so a formally empty shell has one too.", "What a shell has below the lowest energy that is counted, as in the 2s bands of N, O and F, is left out, so its count can be short.", "Energies are from the valence-band top, and states are counted down to −12 eV, or −17 for Tl 6s and In 5s. A shell may have gaps between its marks, so its centre is a mean and needn't be a level. Weight in a distant band can pull a mark far out, and the centre too.", "The U lowers the filled states of the shell that it acts on and raises the empty ones, so these figures depend on its size.", "The shares of the highest filled and the lowest empty state are means over any states that are degenerate with them. Those within 0.3 eV can differ, since a flatter band nearby can outweigh that state.", "The rest of the states lies in shells that aren't named, such as most elements' outer s, or in no orbital, as between the atoms. Most metals' empty p shells aren't projected on, so their neighbours' counts and shares take in part of that weight.", "These states are calculated without spin–orbit coupling, which would split In 5p and Tl 6p.", "The remaining notes are on the crystal's structure and ground state.", "In our tests on five chlorides and bromides, the gap in r²SCAN with a U was up to 1.5 eV too narrow. We have tested no fluoride, whose gap may be several eV too narrow.", "r²SCAN+U can choose the wrong magnetic order, or give one to a crystal that really has none."], "caution": "The crystal's structure or ground state is in some doubt; see the notes after the results.", "structure": {"cell": {"a": 5.483, "c": 5.988}, "sites": [["Tl", "1a", 0, 0, 0], ["Ni", "1d", "1/3", "2/3", 0.5], ["In", "1f", "2/3", "1/3", 0.5], ["F", "6l", 0.0097, 0.3803, 0.6863]], "relaxed_in": "r²SCAN+U (U = 2.4 eV on Ni)", "starting_structure": "a calculated one from the Alexandria database"}, "values": {"filled_shells": {"Tl 6s": {"electrons_per_atom": 1.9, "centre_eV": -1.56, "lower_mark_eV": -4.5, "upper_mark_eV": -0.2}, "Tl 6p": {"electrons_per_atom": 0.3, "centre_eV": -3.19, "lower_mark_eV": -4.6, "upper_mark_eV": -1.4}, "Ni 3d": {"electrons_per_atom": 8.1, "centre_eV": -1.98, "lower_mark_eV": -5.0, "upper_mark_eV": -0.7}, "In 5s": {"electrons_per_atom": 0.4, "centre_eV": -5.63, "lower_mark_eV": -5.8, "upper_mark_eV": -3.9}, "In 5p": {"electrons_per_atom": 0.5, "centre_eV": -3.99, "lower_mark_eV": -4.8, "upper_mark_eV": -1.8}, "F 2p": {"electrons_per_atom": 5.6, "centre_eV": -3.18, "lower_mark_eV": -4.9, "upper_mark_eV": -1.7}}, "shares_within_0.3_eV_of_the_valence_band_top_percent": {"Tl 6s": 43, "F 2p": 38, "Ni 3d": 17, "In 5p": 1, "the rest": 1}, "shares_within_0.3_eV_of_the_conduction_band_bottom_percent": {"Tl 6p": 33, "In 5s": 32, "F 2p": 12, "Tl 6s": 1, "In 5p": 1, "the rest": 22}, "shares_of_the_highest_filled_state_percent": {"Tl 6s": 45, "F 2p": 44, "Ni 3d": 10}, "shares_of_the_lowest_empty_state_percent": {"Tl 6p": 36, "In 5s": 30, "F 2p": 10, "the rest": 24}, "other_spins_edge_below_the_valence_band_top_eV": 0.17, "other_spins_edge_above_the_conduction_band_bottom_eV": 0.06, "top_and_bottom_have_opposite_spins": false}, "ground_state": {"method": "r²SCAN+U", "program": "our DFT code", "energy_above_hull_meV_per_atom": 33, "magnetic_order": "ferromagnetic", "kind_of_order_is_decided_in_this_method": false}, "notes_on_the_results": {"notes": ["The remaining notes are on the crystal's structure and ground state.", "The magnetic order is undecided, since the lowest states are too close to rank with confidence.", "The gap depends on the order: in r²SCAN+U and on the same k-points, another state, with opposed spins and no net moment, has a gap that is 0.13 eV wider."]}, "run_times": {"this_property": ["Our DFT code, r²SCAN+U single point with density of states (9 atoms, 180 k-points, 1,440-point k-mesh for the density of states, spin-polarised): 16 s on 16 vCPUs (AMD EPYC)."]}}